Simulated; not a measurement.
{"formula": "TlF3", "space_group": "Pnma", "property": "phonon spectrum", "method": {"name": "harmonic phonons by finite displacements in r²SCAN", "program": "Our DFT code for the forces and phonopy 4.13 for the interpolation, with our own scripts for the force constants and sums", "known_error": "In our tests of r²SCAN on insulators without moments, the highest optical frequency at Γ, without any longitudinal shift, was typically 1.3% from the measured one (91 crystals) and the entropy at 298 K 1.2% (62), with nine in ten within about 6 and 4%, but one soft polar mode was 30% too low."}, "notes": ["The force constants are from frozen waves at 12 distinct wavevectors, on a superlattice that is at least 11 Å across.", "The LO–TO splitting is from Born charges and ε∞ found by perturbation theory in our DFT code with r²SCAN.", "The optical frequencies at Γ are without the shift of the longitudinal modes.", "The sums over the modes are given whether or not the crystal survives to each temperature, and leave out anharmonicity and thermal expansion.", "An instability between the calculated wavevectors could be missed, as could a weak one to a uniform strain.", "The Debye temperature is that of a Debye spectrum with the same mean frequency, and can lie far from the usual one, which rests on the sound waves.", "The dispersion's lines are in the reciprocal axes of the conventional cell, and run from Γ up to the wave that doubles the primitive cell. A point with * is interpolated, which is least sure for the lowest branches, and can make a real mode imaginary. At ζ = 0 the longitudinal modes have their shift for that direction.", "Wavevectors q are in the reciprocal axes of the conventional cell.", "The vibrations are calculated without spin–orbit coupling, which can shift them with such heavy atoms.", "The remaining notes are on the crystal's structure and ground state.", "The gap of a halide in r²SCAN is typically 25 to 35% too narrow, by our tests."], "caution": "The crystal's structure or ground state is in some doubt; see the notes after the results.", "values": {"has_imaginary_modes": false, "highest_frequency_cm-1": 517, "optical_frequencies_at_gamma_cm-1": [63, 64, 73, 76, 102, 110, 115, 115, 123, 125, 129, 135, 147, 156, 169, 184, 187, 201, 203, 206, 217, 226, 232, 232, 247, 257, 262, 269, 284, 286, 290, 307, 308, 325, 329, 339, 378, 387, 391, 394, 422, 433, 436, 486, 505], "highest_longitudinal_frequency_at_gamma_cm-1": 517, "frequencies_at_zone_boundary_cm-1": {"q = (0, 1/2, 0)": [41, 41, 44, 44, 68, 68, 79, 79, 114, 114, 116, 116, 145, 145, 163, 163, 183, 183, 194, 194, 196, 196, 205, 205, 221, 221, 240, 240, 255, 255, 274, 274, 290, 290, 299, 299, 351, 351, 383, 383, 393, 393, 422, 422, 436, 436, 493, 493], "q = (1/2, 0, 1/2)": [47, 47, 60, 60, 62, 62, 92, 92, 103, 103, 129, 129, 129, 129, 157, 157, 184, 184, 184, 184, 186, 186, 189, 189, 230, 230, 250, 250, 260, 260, 279, 279, 294, 294, 329, 329, 348, 348, 376, 376, 377, 377, 399, 399, 476, 476, 483, 483], "q = (1/2, 0, 0)": [48, 48, 76, 76, 91, 91, 98, 98, 104, 104, 117, 117, 125, 125, 128, 128, 159, 159, 178, 178, 193, 193, 219, 219, 235, 235, 245, 245, 256, 256, 276, 276, 312, 312, 323, 323, 339, 339, 349, 349, 380, 380, 397, 397, 475, 475, 503, 503], "q = (1/2, 1/2, 1/2)": [50, 50, 50, 50, 72, 72, 72, 72, 131, 131, 131, 131, 143, 143, 143, 143, 177, 177, 177, 177, 204, 204, 204, 204, 221, 221, 221, 221, 262, 262, 262, 262, 308, 308, 308, 308, 379, 379, 379, 379, 388, 388, 388, 388, 476, 476, 476, 476], "q = (0, 0, 1/2)": [55, 55, 70, 70, 80, 80, 90, 90, 103, 103, 108, 108, 136, 136, 160, 160, 183, 183, 193, 193, 202, 202, 208, 208, 226, 226, 244, 244, 263, 263, 271, 271, 296, 296, 306, 306, 326, 326, 367, 367, 376, 376, 428, 428, 437, 437, 512, 512], "q = (0, 1/2, 1/2)": [55, 55, 75, 75, 77, 77, 90, 90, 104, 104, 134, 134, 141, 141, 154, 154, 165, 165, 187, 187, 205, 205, 218, 218, 230, 230, 239, 239, 259, 259, 265, 265, 290, 290, 304, 304, 333, 333, 356, 356, 405, 405, 419, 419, 438, 438, 506, 506], "q = (1/2, 1/2, 0)": [62, 62, 62, 62, 84, 84, 84, 84, 117, 117, 117, 117, 146, 146, 146, 146, 173, 173, 173, 173, 205, 205, 205, 205, 237, 237, 237, 237, 271, 271, 271, 271, 296, 296, 296, 296, 345, 345, 345, 345, 403, 403, 403, 403, 484, 484, 484, 484]}, "dispersion_cm-1": {"(ζ, 0, 0)": {"ζ = 0": [0, 0, 0, 63, 64, 73, 76, 102, 110, 115, 115, 123, 129, 130, 135, 147, 156, 169, 184, 187, 201, 203, 207, 217, 232, 232, 247, 257, 262, 269, 276, 284, 286, 290, 307, 308, 325, 329, 339, 378, 387, 391, 394, 433, 436, 486, 503, 505], "ζ = 1/4*": [26, 42, 59, 61, 73, 83, 89, 96, 109, 112, 114, 120, 124, 126, 135, 140, 157, 168, 175, 185, 197, 203, 214, 218, 230, 232, 242, 253, 261, 263, 270, 289, 291, 311, 316, 320, 324, 327, 341, 370, 384, 386, 394, 411, 458, 483, 503, 504], "ζ = 1/2": [48, 48, 76, 76, 91, 91, 98, 98, 104, 104, 117, 117, 125, 125, 128, 128, 159, 159, 178, 178, 193, 193, 219, 219, 235, 235, 245, 245, 256, 256, 276, 276, 312, 312, 323, 323, 339, 339, 349, 349, 380, 380, 397, 397, 475, 475, 503, 503]}, "(0, ζ, 0)": {"ζ = 0": [0, 0, 0, 63, 64, 73, 76, 102, 110, 115, 115, 125, 129, 135, 147, 156, 169, 173, 184, 201, 203, 206, 208, 217, 226, 232, 232, 254, 257, 262, 269, 284, 286, 290, 308, 325, 329, 339, 378, 387, 391, 394, 412, 421, 433, 436, 486, 505], "ζ = 1/4*": [22, 22, 43, 55, 64, 67, 73, 103, 106, 110, 122, 124, 128, 142, 154, 160, 174, 182, 185, 195, 198, 205, 208, 219, 224, 224, 226, 255, 255, 256, 274, 281, 288, 291, 301, 308, 332, 368, 374, 378, 392, 397, 418, 422, 434, 436, 487, 501], "ζ = 1/2": [41, 41, 44, 44, 68, 68, 79, 79, 114, 114, 116, 116, 145, 145, 163, 163, 183, 183, 194, 194, 196, 196, 205, 205, 221, 221, 240, 240, 255, 255, 274, 274, 290, 290, 299, 299, 351, 351, 383, 383, 393, 393, 422, 422, 436, 436, 493, 493]}, "(0, 0, ζ)": {"ζ = 0": [0, 0, 0, 63, 64, 73, 76, 102, 110, 115, 123, 125, 129, 135, 143, 147, 156, 169, 187, 201, 203, 206, 217, 226, 230, 232, 232, 247, 257, 262, 269, 284, 286, 290, 307, 325, 329, 339, 361, 378, 387, 394, 409, 421, 433, 436, 505, 517], "ζ = 1/4": [31, 48, 50, 64, 68, 77, 86, 94, 105, 110, 111, 116, 137, 143, 143, 156, 170, 179, 189, 194, 201, 210, 216, 218, 222, 232, 233, 240, 260, 271, 273, 281, 284, 288, 302, 314, 324, 348, 361, 376, 383, 385, 406, 425, 439, 442, 507, 515], "ζ = 1/2": [55, 55, 70, 70, 80, 80, 90, 90, 103, 103, 108, 108, 136, 136, 160, 160, 183, 183, 193, 193, 202, 202, 208, 208, 226, 226, 244, 244, 263, 263, 271, 271, 296, 296, 306, 306, 326, 326, 367, 367, 376, 376, 428, 428, 437, 437, 512, 512]}}, "density_of_states": {"bin_width_cm-1": 40, "percent_of_modes": [1, 11, 10, 10, 11, 12, 10, 8, 6, 8, 4, 3, 4]}, "mean_frequency_cm-1": 234, "mean_frequency_by_element_cm-1": {"Tl": 116, "F": 274}, "debye_temperature_of_the_mean_frequency_K": 450, "widest_gap_cm-1": 0, "zero_point_energy_meV_per_atom": 43.6, "vibrational_free_energy_meV_per_atom": {"50 K": 43, "100 K": 40, "200 K": 25, "298 K": 1, "600 K": -115, "1000 K": -326}, "vibrational_entropy_J_per_K_mol_atoms": {"50 K": 2.9, "100 K": 8.7, "200 K": 19.7, "298 K": 27.9, "600 K": 44.2, "1000 K": 56.7}, "isochoric_heat_capacity_J_per_K_mol_atoms": {"50 K": 5.3, "100 K": 12.0, "200 K": 19.3, "298 K": 22.0, "600 K": 24.1, "1000 K": 24.6}, "isochoric_specific_heat_at_298_K_J_per_g_K": 0.336, "mean_on_site_force_constant_N_per_m": {"Tl": 244, "F": 98}, "rms_displacement_along_one_axis_at_298_K_Å": {"Tl": 0.084, "F": 0.111}, "rms_displacement_along_one_axis_at_0_K_Å": {"Tl": 0.032, "F": 0.064}, "rms_displacement_by_axis_at_298_K_Å": {"Tl": {"a": 0.074, "b": 0.089, "c": 0.09}, "F": {"a": 0.107, "b": 0.112, "c": 0.114}}}, "structure": {"cell": {"a": 5.908, "b": 7.023, "c": 4.828}, "sites": [["Tl", "4c", 0.1296, 0.25, 0.04], ["F", "4c", 0.464, 0.25, 0.8682], ["F", "8d", 0.1627, 0.5675, 0.8405]], "relaxed_in": "r²SCAN", "starting_structure": "a measured one from the Crystallography Open Database"}, "ground_state": {"method": "r²SCAN", "program": "our DFT code", "energy_above_hull_meV_per_atom": 0, "magnetic_order": "none"}, "notes_on_the_results": {"notes": ["The zone's boundary is listed only where a wave doubles the cell. The softest mode there has 86% of its kinetic energy on Tl and 14% on F, and moves the atoms mostly along c. Tl moves furthest.", "The spectrum has no gap wider than 6 cm⁻¹.", "The remaining notes are on the crystal's structure and ground state.", "Only estimates put some other structures of this formula higher, so one may still be lower. They rest partly on a stored DFT result in VASP's r²SCAN, shifted by a fit to the scale of our DFT code's r²SCAN, and partly on a structure that a learned potential relaxed, and DFT didn't."]}, "run_times": {"this_property": ["Our DFT code, r²SCAN single point (16 atoms, 128 k-points): 19 s on 4 vCPUs (AMD EPYC).", "Our DFT code, r²SCAN single point, 85 runs: from 5 s (16 atoms, 128 k-points) to 92 s (64 atoms, 32 k-points) on 16 vCPUs, summing to 44 min.", "Our DFT code, r²SCAN DFPT permittivity and Born charges with their ground state (16 atoms, 72 k-points, further k-points of its own for the field's response): 26 s on 16 vCPUs (AMD EPYC).", "phonopy, phonon spectrum and thermal properties from given force constants (16 atoms): 4 s on 4 vCPUs (AMD EPYC).", "phonopy, phonon density of states from given force constants (16 atoms): 3 s on 4 vCPUs (AMD EPYC).", "phonopy, phonon dispersion from given force constants (16 atoms): 2 s on 4 vCPUs (AMD EPYC).", "Together these used 12 vCPU-hours."]}}